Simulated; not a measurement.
{"formula": "Y5Pb3", "space_group": "P6_3/mcm", "property": "relaxed structure and ground state", "method": {"name": "PBE+D3", "program": "dft", "in_general": "The crystal is relaxed with density functional theory in a plane-wave PAW code, using PBE+D3, with spin. That is PBE, a GGA functional, with the D3(BJ) correction for dispersion forces. DFT starts from a learned potential's guess (PET-MAD or PET-OMat) where that lies near the starting structure, and from the starting structure too where the guess goes far. A few collinear magnetic orders are tried wherever a moment survives, and the relaxation keeps the starting symmetry unless such an order lowers it. All this is at 0 K, for perfectly ordered crystals, without zero-point energy, spin–orbit coupling or a Hubbard U."}, "structure": {"cell": {"a": 8.974, "c": 6.551}, "sites": [["Y", "4d", "1/3", "2/3", 0], ["Y", "6g", 0.2369, 0, 0.25], ["Pb", "6g", 0.6051, 0, 0.25]], "relaxed_in": "PBE+D3", "starting_structure": "a calculated one from the Materials Project", "before_relaxation": {"space_group": "P6_3/mcm", "cell": {"a": 9.034, "c": 6.658}, "sites": [["Y", "4d", "1/3", "2/3", 0], ["Y", "6g", 0.2389, 0, 0.25], ["Pb", "6g", 0.6065, 0, 0.25]]}}, "values": {"volume_Å3_per_atom": 28.55, "density_g_per_cm3": 7.75, "formation_energy_eV_per_atom": -0.63, "band_gap_eV": 0.0, "magnetic_order": "none"}, "notes_on_the_results": {"notes": ["Relaxed Y₅Pb₃: space group P6_3/mcm, 16 atoms in the primitive cell, 28.55 Å³ per atom, 7.75 g/cm³", "Neighbours: Y1 has 6 Pb at 3.21 Å and 8 Y (2 at 3.28 and 6 at 3.87 Å). Y2 has 5 Pb (2 at 3.09, 1 at 3.30 and 2 at 3.57 Å) and 10 Y (2 at 3.68, 4 at 3.87 and 4 at 3.90 Å). Pb has 9 Y at 3.09 to 3.57 Å and 2 Pb at 3.78 Å.", "Formation energy: −0.630 eV per atom, from hcp Y (space group P6_3/mmc) and fcc Pb (space group Fm-3m).", "Magnetism: no moments. No lower state came from starting with parallel or opposed spins.", "Band gap (PBE+D3): none, so it is a metal. The density of states at the Fermi level, averaged over about 0.1 eV, is 0.58 per eV per atom."]}, "run_times": {"this_calculation": ["PBE+D3 single point, 9 runs (16 atoms): from 8 s (96 k-points, light settings) to 30 s (96 k-points, spin-polarised, light settings) on 4 vCPUs (AMD EPYC), summing to 3.1 min.", "PBE+D3 single point, 2 runs (32 atoms, 48 k-points, spin-polarised, light settings): 18 to 20 s each on 16 vCPUs (AMD EPYC).", "PBE+D3 relaxation (16 atoms, 96 k-points, 5 steps): 7 s on 16 vCPUs (AMD EPYC).", "PBE+D3 single point with band energies (16 atoms, 150 k-points, bands at 68 k-points): 13 s on 16 vCPUs (AMD EPYC).", "s-dftd3, D3 dispersion energies at several volumes (16 atoms): 2 s on 4 vCPUs (AMD EPYC).", "Together these used 28 vCPU-minutes."]}}